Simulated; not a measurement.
{"formula": "PuB4", "space_group": "P4/mbm", "property": "Bader charges", "method": {"name": "r²SCAN, with Bader's analysis of the density", "program": "our DFT code", "known_error": "In our tests on over 100 crystals, our DFT code's and VASP's mean charges of an element differed by 0.01 e in the median, and by about 0.3 e at most, in perchlorates, where our DFT code's match a calculation with all the electrons."}, "notes": ["Sites are numbered by element in the order of the structure's list, and are given only where an element's atoms differ by 0.05 e or more.", "A Bader charge is not an oxidation state: in a salt it's usually smaller, and in an alloy it also counts how the atoms share the space.", "Our own script averages the atoms' charges, and gives any maximum of the density on a bond between two like atoms of a non-metal or metalloid to those atoms.", "Electrons between the atoms, as in an electride, count as an atom's unless the density has a maximum there.", "The values leave out spin–orbit coupling.", "The remaining notes are on the crystal's structure and ground state.", "A partly filled 5f shell has several states in r²SCAN, and a calculation can end in one that is up to 0.1 eV per atom above the lowest, with another gap and another ranking of the magnetic orders. In our tests, r²SCAN's volumes for metals with moments on plutonium ran from 6% too small to 10% too large.", "The ground state's moments on plutonium are the spins alone, without the orbital moments that spin–orbit coupling brings. The real moments on plutonium, and their order, may be quite different, and in many such metals they vanish.", "DFT can miss strong correlation in the 5f bands of plutonium, so the real states at the Fermi level may be quite different.", "r²SCAN can give a metal moments that are too large, or that the real one lacks, and can choose the wrong order."], "caution": "The crystal's structure or ground state is in some doubt; see the notes after the results.", "values": {"mean_charges_e": {"Pu": 1.54, "B": -0.39}, "charges_of_unlike_sites_e": {"B1": -0.42, "B2": -0.24, "B3": -0.44}, "mean_basin_volumes_Å3": {"Pu": 18.1, "B": 8.3}}, "structure": {"cell": {"a": 7.116, "c": 4.039}, "sites": [["Pu", "4g", 0.1867, 0.6867, 0], ["B", "4e", 0, 0, 0.2019], ["B", "4h", 0.4123, 0.9123, 0.5], ["B", "8j", 0.038, 0.1765, 0.5]], "relaxed_in": "r²SCAN", "starting_structure": "a measured one from the Crystallography Open Database"}, "ground_state": {"method": "r²SCAN", "program": "our DFT code", "energy_above_hull_meV_per_atom": 0, "magnetic_order": "antiferromagnetic"}, "notes_on_the_results": {"notes": ["The remaining notes are on the crystal's structure and ground state.", "In its magnetic order, a distortion shifts atoms by up to 0.01 Å, which is averaged out in the structure that is given."]}, "run_times": {"this_property": ["Our DFT code, r²SCAN single point with Bader charges (40 atoms, 6×6×6 k-mesh, spin-polarised): 57 s on 16 vCPUs (AMD EPYC)."]}}